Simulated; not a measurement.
{"material": "amorphous Ge₃₁Te₃₇Se₃₂", "family": "selector and phase-change alloys", "design": {"base": "Se", "second": "Ge", "second_percent": 31, "third": "Te", "third_percent": 37, "fourth": null, "fourth_percent": 0}, "nominal_atomic_percent": {"Ge": 31.0, "Se": 32.0, "Te": 37.0}, "method": "One cell of this glass, which learned potentials quenched from the melt and DFT then relaxed. One cell's values scatter about the glass's. The melts were cooled under a load, which was chosen to bring six trial glasses near their measured densities. So fast a quench leaves more disorder than a real glass has, and the composition may really crystallise or unmix. VASP then calculated the cells in r²SCAN+rVV10 at one k-point, without spin. A learned potential proposes how the ions follow a strain or a field, and directions in which it slides are pinned. That can leave one cell's modulus a fifth too high. The moduli are Voigt's averages, an upper bound. Neighbours are counted within 0.4 Å of the sum of their covalent radii but not across four-membered rings, and their means are over the atoms. The mean bond length averages each kind of bond's median. The formation energy is from the elements' crystals and molecules, with no correction. The electrons' responses are plain r²SCAN's. The spectrum is of independent electrons on a finer mesh, with the empty bands raised by HSE06's shift. Tauc's line is fitted where α is 100,000 to 400,000 per cm. The index is at 1550 nm, from that spectrum alone. The index leaves out the defects' absorption, below the Tauc gap or under 0.25 eV in r²SCAN. A nearly gapless cell's index can be a fifth from the others'.", "check_against_measurements": {"summary": "Against measurements on chalcogenide films and glasses, this method's mean error, and its root-mean-square error in a change, were: density 3% low and 4% (32 cases, and 1 with no value); Young's modulus 14% low and 20% (32 cases); index 7% high and 11% (18 cases); dielectric constant κ 4% high and 24% (8 cases, and 2 with no value); Tauc gap 22% low and 29% (27 cases). Over amorphous materials of all sorts, they were 1% high and 2% for 50 bond lengths, and 1% high and 13% for 53 coordination numbers. Between like materials the Tauc gap did no better than predicting no change. There were too few cases to judge dielectric constant κ. No formation energy or thermal conductivity was compared.", "properties": {"density": {"bar": "met", "least_change_taken_as_resolved": "10%"}, "Young's modulus": {"bar": "missed, with an error in a change of 20%, against a bar of 13% and 44% for predicting no change", "least_change_taken_as_resolved": "22%"}, "refractive index": {"bar": "missed, with an error in a change of 11%, against a bar of 3.5% and 22% for predicting no change", "least_change_taken_as_resolved": "13%"}, "mean bond length": {"bar": "missed, with an error in a change of 2.7% among films, against a bar of 2% and 22% for predicting no change", "least_change_taken_as_resolved": "4%"}, "mean coordination number": {"bar": "missed, with an error in a change of 13% (15% among films), against a bar of 10% and 69% for predicting no change", "least_change_taken_as_resolved": "17%"}}, "failed": {"Tauc gap, between like materials": "an error in a change of 29%, against a bar of 9% and 24% for predicting no change"}}, "atoms_in_the_cell": {"Ge": 31, "Se": 32, "Te": 37}, "density_g_per_cm3": 4.927, "youngs_modulus_gpa": 20.362, "mean_coordination": 2.66, "mean_bond_length_angstrom": 2.535, "formation_energy_ev_per_atom": -0.069, "bulk_modulus_gpa": 15.363, "shear_modulus_gpa": 7.959, "failures": [], "structure_from_the_learned_potential": {"cubic_cell_side_angstrom": 14.603, "positions_angstrom": {"Ge": [[13.497, 1.888, 1.406], [0.685, 7.952, 0.969], [10.827, 0.04, 2.961], [9.596, 5.271, 5.589], [9.624, 13.763, 11.529], [5.764, 7.218, 8.102], [3.148, 1.843, 8.657], [6.326, 3.271, 8.569], [6.026, 12.676, 0.885], [6.01, 9.707, 0.219], [7.652, 12.9, 7.833], [10.706, 12.907, 5.956], [2.458, 8.202, 7.327], [12.978, 12.641, 0.26], [9.639, 10.886, 10.013], [1.652, 11.722, 8.212], [10.132, 2.05, 0.015], [5.112, 1.334, 1.198], [3.129, 1.287, 11.847], [0.454, 7.335, 4.201], [10.102, 8.54, 3.53], [10.278, 7.234, 11.491], [12.403, 10.399, 11.809], [7.823, 4.004, 12.717], [2.242, 2.262, 3.078], [13.995, 9.893, 2.148], [4.371, 13.631, 3.822], [2.7, 0.668, 6.491], [12.786, 12.463, 8.831], [4.916, 10.629, 7.462], [10.021, 0.65, 6.294]], "Se": [[10.383, 11.508, 12.466], [4.704, 1.05, 5.264], [11.583, 3.367, 1.327], [10.532, 12.411, 3.661], [4.636, 5.06, 1.148], [2.881, 0.199, 1.97], [12.14, 8.181, 12.603], [8.006, 0.623, 7.521], [0.628, 9.543, 7.994], [6.727, 9.401, 8.295], [6.584, 14.197, 2.624], [12.979, 12.558, 6.477], [7.809, 11.319, 0.199], [4.73, 0.786, 10.058], [12.378, 10.162, 9.424], [13.119, 0.549, 3.342], [9.25, 11.325, 6.942], [11.006, 13.919, 9.411], [2.208, 7.191, 2.661], [3.852, 9.314, 5.755], [5.739, 12.562, 6.431], [3.7, 11.463, 9.352], [0.174, 12.093, 1.917], [4.039, 3.868, 7.846], [9.393, 1.514, 4.162], [3.646, 7.369, 9.179], [14.494, 9.651, 4.49], [7.875, 2.821, 0.208], [0.717, 3.433, 1.687], [0.326, 13.059, 9.689], [8.646, 8.653, 10.645], [10.048, 14.4, 0.733]], "Te": [[7.24, 5.661, 9.525], [9.552, 7.303, 7.228], [11.947, 4.013, 5.61], [2.869, 13.455, 12.932], [13.934, 0.496, 13.88], [5.401, 4.575, 11.897], [0.006, 6.633, 10.498], [9.346, 6.003, 3.111], [5.757, 6.43, 5.597], [12.853, 6.294, 3.247], [6.693, 7.847, 1.959], [2.902, 9.595, 12.266], [14.445, 11.119, 13.131], [12.843, 4.441, 11.649], [3.769, 3.19, 13.813], [1.8, 4.854, 11.877], [1.497, 6.028, 6.233], [8.74, 2.424, 10.846], [5.516, 14.182, 13.396], [1.102, 2.279, 10.286], [2.484, 7.294, 13.713], [0.962, 2.21, 5.337], [11.419, 9.605, 1.504], [11.691, 2.132, 7.633], [7.278, 12.532, 10.379], [5.606, 9.147, 12.282], [4.072, 11.094, 1.378], [11.076, 5.364, 9.669], [7.202, 4.05, 5.909], [4.583, 3.52, 3.165], [13.537, 5.742, 8.009], [1.888, 12.83, 5.877], [7.732, 9.68, 3.742], [11.177, 1.931, 12.185], [13.525, 6.09, 0.576], [11.542, 8.555, 5.738], [9.355, 5.932, 13.542]]}}, "structure_relaxed_by_dft": {"cubic_cell_side_angstrom": 14.738, "positions_angstrom": {"Ge": [[13.528, 1.949, 1.501], [0.979, 8.785, 0.991], [10.818, 0.069, 3.034], [9.653, 5.343, 5.649], [9.808, 13.761, 11.657], [5.852, 7.247, 8.163], [3.228, 1.716, 8.542], [6.33, 3.222, 8.45], [6.036, 12.856, 0.782], [6.108, 9.831, 0.226], [7.745, 12.94, 7.977], [10.786, 13.034, 6.023], [2.516, 8.278, 7.456], [12.992, 12.711, 0.221], [9.735, 10.844, 10.152], [1.741, 11.754, 8.324], [10.267, 2.134, 0.057], [5.101, 1.444, 1.187], [3.096, 1.334, 11.782], [0.471, 7.659, 4.246], [10.158, 8.718, 3.688], [10.536, 7.26, 11.603], [12.612, 10.495, 11.893], [8.003, 4.135, 12.885], [2.135, 2.186, 3.106], [13.992, 10.091, 2.337], [4.403, 13.731, 3.691], [2.807, 0.475, 6.442], [12.951, 12.553, 8.89], [5.015, 10.692, 7.611], [10.004, 0.61, 6.379]], "Se": [[10.504, 11.494, 12.57], [4.766, 0.974, 5.169], [11.711, 3.512, 1.302], [10.653, 12.544, 3.713], [3.773, 5.202, 1.359], [2.894, 0.244, 1.858], [12.423, 8.253, 12.665], [8.113, 0.546, 7.8], [0.702, 9.602, 8.227], [6.817, 9.428, 8.45], [6.626, 14.248, 2.6], [13.084, 12.766, 6.536], [7.844, 11.517, 0.112], [4.798, 0.789, 10.019], [12.529, 10.25, 9.492], [13.066, 0.708, 3.483], [9.382, 11.42, 7.051], [11.319, 14.085, 9.639], [2.35, 7.999, 2.913], [3.936, 9.39, 5.892], [5.82, 12.665, 6.593], [3.77, 11.467, 9.498], [14.544, 12.395, 2.121], [4.051, 3.769, 7.676], [9.243, 1.389, 4.263], [3.737, 7.319, 9.237], [14.298, 9.841, 4.743], [8.002, 2.864, 0.186], [0.645, 3.444, 1.743], [0.378, 13.132, 9.711], [8.813, 8.593, 10.788], [10.117, 14.605, 0.773]], "Te": [[7.243, 5.578, 9.56], [9.622, 7.296, 7.367], [11.871, 3.958, 5.47], [2.991, 13.52, 12.817], [13.936, 0.532, 14.117], [5.522, 4.612, 12.141], [0.174, 6.539, 10.563], [9.545, 6.175, 3.195], [5.85, 6.543, 5.628], [13.205, 6.397, 3.176], [6.755, 8.085, 2.049], [3.061, 9.317, 12.412], [14.642, 11.297, 13.206], [13.044, 4.33, 11.726], [3.816, 3.413, 14.096], [2.005, 4.663, 11.64], [1.4, 6.224, 6.298], [8.871, 2.528, 11.033], [5.468, 14.546, 13.538], [1.088, 2.071, 9.935], [2.081, 6.935, 13.471], [0.91, 1.921, 5.368], [11.44, 9.637, 1.6], [11.746, 2.168, 7.545], [7.445, 12.523, 10.555], [5.741, 8.948, 12.521], [4.06, 11.235, 1.124], [11.248, 5.351, 9.82], [7.242, 4.145, 5.842], [4.314, 3.629, 3.3], [13.662, 5.926, 8.116], [2.016, 12.742, 5.926], [7.759, 9.834, 3.912], [11.325, 1.894, 12.334], [14.237, 6.556, 0.625], [11.628, 8.634, 5.895], [9.645, 5.986, 13.702]]}}, "run_times": ["melt and quench on a learned NEP in LAMMPS, and an anneal on PET-MAD-S 1.6, 6 runs (100 atoms): 683 to 1,074 s each on 4 vCPUs (AMD EPYC, Intel Xeon).", "r²SCAN+rVV10 relaxation in VASP, 6 runs (100 atoms): 460 to 1,414 s each on 16 vCPUs (AMD EPYC, Intel Xeon).", "r²SCAN response to a field in VASP, with no result, 2 runs: 70 to 4,857 s each on 16 vCPUs (AMD EPYC, Intel Xeon).", "r²SCAN+rVV10 elastic constants in VASP, 6 runs (100 atoms): 889 to 1,497 s each on 16 vCPUs (AMD EPYC, Intel Xeon).", "HSE06 levels in VASP, 4 runs (100 atoms): 151 to 220 s each on 16 vCPUs (AMD EPYC, Intel Xeon).", "r²SCAN optical spectrum in VASP, 4 runs (100 atoms): 332 to 620 s each on 16 vCPUs (AMD EPYC, Intel Xeon).", "r²SCAN response to a field in VASP, 2 runs (100 atoms): 1,264 to 1,466 s each on 16 vCPUs (Intel Xeon).", "r²SCAN+rVV10 force constants in VASP, 2 runs (100 atoms): 561 to 608 s each on 16 vCPUs (AMD EPYC, Intel Xeon)."]}